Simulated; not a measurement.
{"material": "TiGa₃ on CdS(0001)", "family": "metallic compounds on III–V and II–VI semiconductors", "design": {"semiconductor": "CdS", "face": "(0001)", "contact": "TiGa3"}, "name": "TiGa₃ on CdS(0001)", "semiconductor": "CdS", "semiconductor_face": "(0001)", "contact": "TiGa3", "contact_structure": "relaxed from COD 1533859", "contact_space_group": "I4/mmm", "spin": "none, so any magnetic order is left out", "terminating_element": null, "segregated_element": null, "method": "Periodic cells of alternating semiconductor and contact, each with two interfaces and its own orientation of the contact, which takes the strain. The learned potential PET-MAD chose each cell's endings and arrangement. Our DFT code then relaxed all but the semiconductor's middle in r²SCAN (PAW, 480 eV). A barrier joins r²SCAN's Fermi level to the bulk's HSE06 band edges through the electrostatic potential in that middle, with spin–orbit coupling in the valence edge. It is the named face's, and the interface energy is the mean of that face's and the opposite one's. The interface energy is against the bulk semiconductor and the strained contact, whose strain energy is the learned potential's, at the chemical potentials given, and against the pure element for any added atoms. A relaxation has settled once its forces are under 0.12 eV/Å and the next step promises under 0.03 eV, or once they are under 0.35 eV/Å and two steps have gained under 0.03 eV.", "check_against_measurements": {"summary": "This method failed its comparison with measurements on such contacts. Against 47 published barriers of cleanly laid contacts on III–V crystals, nearly all pure metals and two on an antimony-covered face, it was 0.30 eV off (root mean square), and 0.19 eV too low on average. The difference between two contacts on one crystal was 0.22 eV off, which is worse than the 0.17 eV of predicting none, though the difference between two semiconductors under one metal did beat that. These compounds, the ordered alloys and interface energies are unchecked. So these values are this method's, and aren't known to be a real contact's.", "properties": {}}, "notes": ["on this polar face the barrier is rough, as the potential's slope in the semiconductor's middle is followed in a straight line to the face", "every interface is clean and at 0 K; the search lets the outer 3 to 4 Å of each crystal mix, which for a reactive metal can take up most or all of the contact, as that may be only 11 Å thick", "the search is short and can miss the lowest arrangement, and the barriers have no image lowering or band bending", "the k-mesh is shifted to leave out the zone's centre, so states at a band's very edge aren't sampled; a negative barrier means that the Fermi level lies in the band, and its size is rough", "VASP supplied the band edges' small steps from the k-mesh to the true extrema, and the spin–orbit shift", "the search could add or remove outer atoms, so the element that meets the contact needn't be the one that usually ends this face", "the comparison with measurements above has no II–VI crystal; in a separate one, electron barriers on ZnS, ZnTe and CdTe were nearly 0.4 eV too low"], "caution": "Some of these results are doubtful; see the notes after them.", "electron_barrier_eV": -0.07, "hole_barrier_eV": 2.23, "hse06_band_gap_eV": 2.16, "interface_energy_J_per_m2": 0.55, "values_are": "means over the cells", "cells_without_a_result": 0, "barrier_standard_error_eV": 0.07, "barrier_standard_error_is": "from the 0.14 eV by which such a contact's cells usually scatter", "chemical_potentials_against_the_elements_eV": {"Cd": -0.81, "S": -0.81, "Ti": -0.8, "Ga": -0.27}, "cells": [{"contact_face": "(103)", "contact_strains_percent": [0.4, -2.2], "area_angstrom2": 105.4, "formula": "Cd49Ga61S59Ti24", "electron_barrier_eV": -0.12, "hole_barrier_eV": 2.28, "interface_energy_J_per_m2": 0.49, "rough_electron_barrier_at_the_opposite_face_eV": 0.39, "k_mesh": [4, 2, 1], "largest_force_eV_per_angstrom": 0.062, "relaxation_settled": true, "thickest_mixed_layer_angstrom": 1.4, "contact_atoms": 85, "contact_atoms_over_3.6_angstrom_from_the_semiconductors": 53, "structure_from_the_learned_potential": {"lattice_angstrom": [[0.0, 7.223, 0.0], [-14.596, -3.612, 0.0], [-3.685, 0.333, 38.403]], "species": ["Ga", "Ga", "Ga", "Ga", "Ti", "Ti", "Ti", "Ti", "Ga", "Ga", "Ga", "Ga", "Ga", "Ga", "Ga", "Ga", "Ga", "S", "Ga", "Ti", "Ti", "S", "Ti", "Ti", "Ga", "Ga", "S", "S", "S", "S", "S", "S", "S", "Cd", "Cd", "Cd", "Cd", "Cd", "Cd", "Cd", "S", "S", "S", "S", "S", "S", "S", "Cd", "Cd", "Cd", "Cd", "Cd", "Cd", "Cd", "S", "S", "S", "S", "S", "S", "S", "Cd", "Cd", "Cd", "Cd", "Cd", "Cd", "Cd", "S", "S", "S", "S", "S", "S", "S", "Cd", "Cd", "Cd", "Cd", "Cd", "Cd", "Cd", "S", "S", "S", "S", "S", "S", "S", "Cd", "Cd", "Cd", "Cd", "Cd", "Cd", "Cd", "S", "S", "S", "S", "S", "S", "S", "Cd", "Cd", "Cd", "Cd", "Cd", "Cd", "Cd", "S", "S", "S", "S", "S", "S", "S", "Cd", "Cd", "Cd", "Cd", "Cd", "Cd", "Cd", "S", "S", "S", "S", "S", "S", "S", "S", "Ti", "Ga", "Ga", "Ti", "Ti", "Ti", "Ga", "Ga", "Ga", "Ga", "Ga", "Ga", "Ga", "Ga", "Ga", "Ga", "Ga", "Ti", "Ti", "Ti", "Ti", "Ga", "Ga", "Ga", "Ga", "Ga", "Ga", "Ga", "Ga", "Ga", "Ga", "Ga", "Ga", "Ti", "Ti", "Ti", "Ti", "Ga", "Ga", "Ga", "Ga", "Ga", "Ga", "Ga", "Ga", "Ga", "Ga", "Ga", "Ga", "Ti", "Ti", "Ti", "Ti", "Ga", "Ga", "Ga", "Ga", "Ga", "Ga", "Ga", "Ga"], "cartesian_positions_angstrom": [[-6.0, -0.81, -17.165], [-9.742, -1.832, -17.161], [-13.434, -2.706, -17.012], [-2.427, -0.018, -16.975], [-3.151, 2.647, -16.53], [-6.89, 1.791, -16.543], [-14.209, -0.067, -16.415], [-10.262, 0.986, -16.428], [-7.39, 4.445, -16.089], [-11.171, 3.593, -15.963], [-3.964, 5.326, -15.935], [-0.217, 6.222, -15.781], [-8.123, -0.284, -15.571], [-11.935, -0.886, -15.373], [-4.663, 0.908, -15.223], [-0.957, 1.523, -15.082], [-1.84, 4.268, -14.953], [-8.703, 2.682, -14.939], [-5.323, 3.46, -14.765], [-9.546, -2.097, -14.265], [-6.099, -1.142, -14.168], [-10.311, 0.218, -14.057], [-2.71, -0.424, -13.948], [-12.863, -2.93, -13.933], [-13.983, 0.534, -13.834], [-6.834, 1.515, -13.627], [-1.56, 4.963, -12.731], [-12.985, 2.307, -12.663], [-7.741, 5.247, -12.568], [-2.097, 1.32, -12.538], [-10.855, 4.544, -12.444], [-4.511, 6.012, -12.412], [-13.581, -1.232, -12.368], [-6.291, 3.302, -11.526], [-8.3, 0.41, -11.498], [-0.171, 0.108, -11.355], [-3.288, 3.688, -11.321], [-11.413, -0.282, -11.261], [-10.339, 2.377, -11.23], [-4.454, 1.045, -11.192], [-2.139, 3.647, -8.974], [-14.596, 3.602, -8.895], [-6.307, 3.654, -8.949], [-8.287, -0.011, -8.927], [-10.414, 3.547, -8.892], [-12.458, -0.051, -8.877], [-4.174, 0.089, -8.839], [-0.024, 2.444, -8.081], [-2.114, 6.022, -8.049], [-6.233, -1.187, -8.047], [-12.48, 2.356, -8.04], [-10.36, -1.255, -8.03], [-8.33, 2.382, -8.023], [-4.212, 2.506, -7.996], [-14.596, -1.204, -5.5], [-10.426, -1.204, -5.5], [-12.511, 2.408, -5.5], [-6.256, -1.204, -5.5], [-8.341, 2.408, -5.5], [-2.085, 6.019, -5.5], [-4.17, 2.408, -5.5], [-12.511, 0.0, -4.666], [-8.341, 0.0, -4.666], [-10.426, 3.612, -4.666], [-4.17, 0.0, -4.666], [-6.256, 3.612, -4.666], [0.0, 0.0, -4.666], [-2.085, 3.612, -4.666], [-12.511, 0.0, -2.112], [-8.341, 0.0, -2.112], [-10.426, 3.612, -2.112], [-4.17, 0.0, -2.112], [-6.256, 3.612, -2.112], [0.0, 0.0, -2.112], [-2.085, 3.612, -2.112], [-14.596, -1.204, -1.277], [-10.426, -1.204, -1.277], [-12.511, 2.408, -1.277], [-6.256, -1.204, -1.277], [-8.341, 2.408, -1.277], [-2.085, 6.019, -1.277], [-4.17, 2.408, -1.277], [-14.596, -1.204, 1.277], [-10.426, -1.204, 1.277], [-12.511, 2.408, 1.277], [-6.256, -1.204, 1.277], [-8.341, 2.408, 1.277], [-2.085, 6.019, 1.277], [-4.17, 2.408, 1.277], [-12.511, 0.0, 2.112], [-8.341, 0.0, 2.112], [-10.426, 3.612, 2.112], [-4.17, 0.0, 2.112], [-6.256, 3.612, 2.112], [0.0, 0.0, 2.112], [-2.085, 3.612, 2.112], [-12.511, 0.0, 4.666], [-8.341, 0.0, 4.666], [-10.426, 3.612, 4.666], [-4.17, 0.0, 4.666], [-6.256, 3.612, 4.666], [0.0, 0.0, 4.666], [-2.085, 3.612, 4.666], [-14.596, -1.204, 5.5], [-10.426, -1.204, 5.5], [-12.511, 2.408, 5.5], [-6.256, -1.204, 5.5], [-8.341, 2.408, 5.5], [-2.085, 6.019, 5.5], [-4.17, 2.408, 5.5], [-4.177, 2.411, 8.034], [-10.398, -1.274, 8.054], [-14.571, -1.146, 8.054], [-8.422, 2.366, 8.063], [-6.224, -1.244, 8.072], [-2.048, 6.064, 8.102], [-12.608, 2.396, 8.113], [-6.311, 3.559, 8.735], [-2.08, 3.632, 8.795], [-10.51, 3.56, 8.904], [-8.336, -0.048, 8.812], [-4.158, -0.001, 8.803], [-12.465, -0.022, 8.969], [-0.02, 0.087, 8.99], [-10.772, 2.165, 11.277], [-14.22, 1.062, 11.272], [-6.467, 3.085, 11.313], [-11.622, -1.246, 11.256], [-2.899, 3.732, 11.33], [-0.506, 1.29, 11.341], [-4.188, 0.47, 11.351], [-7.973, -0.182, 11.367], [-10.059, 0.111, 12.561], [-12.841, 2.36, 12.578], [-4.78, 4.254, 12.585], [-6.2, 0.969, 12.623], [-13.557, -0.912, 12.621], [-2.527, 1.67, 12.661], [-1.487, 5.065, 12.664], [-10.258, 2.83, 13.419], [-7.304, 3.562, 13.426], [-3.978, -0.452, 13.651], [-0.261, 0.465, 13.681], [-7.732, -1.01, 13.763], [-11.305, -1.891, 13.868], [-8.353, 1.552, 14.496], [-12.043, 0.766, 14.494], [-4.738, 2.477, 14.496], [-1.102, 3.375, 14.523], [-5.54, 5.201, 14.96], [-12.707, 3.434, 15.0], [-1.839, 6.111, 15.027], [-9.124, 4.389, 15.094], [-2.528, 1.518, 15.551], [-6.113, 0.635, 15.572], [-9.86, -0.212, 15.58], [-13.517, -1.154, 15.54], [-3.281, 4.171, 16.004], [-6.902, 3.353, 16.214], [-10.548, 2.474, 16.222], [-14.203, 1.499, 16.014], [-0.356, 0.577, 16.713], [-3.965, -0.337, 16.716], [-7.62, -1.178, 16.732], [-11.303, -2.086, 16.742], [-1.088, 3.296, 17.316], [-4.701, 2.371, 17.324], [-8.34, 1.479, 17.289], [-12.024, 0.582, 17.285], [-1.795, 5.927, 17.906], [-5.39, 5.042, 17.873], [-9.053, 4.165, 17.899], [-12.751, 3.233, 17.828], [-2.513, 1.384, 18.453], [-6.123, 0.485, 18.466], [-9.781, -0.392, 18.41], [-13.483, -1.313, 18.417], [-14.243, 1.383, 19.02], [-3.224, 4.088, 19.05], [-6.865, 3.182, 19.02], [-10.489, 2.283, 19.003], [-0.353, 0.434, 19.614], [-3.924, -0.485, 19.659], [-7.598, -1.361, 19.617], [-11.23, -2.233, 19.555], [-1.04, 3.138, 20.238], [-4.671, 2.169, 20.236], [-8.25, 1.319, 20.19], [-11.971, 0.404, 20.104], [-1.746, 5.826, 21.056], [-5.388, 4.835, 20.668], [-9.032, 3.947, 20.724], [-12.665, 3.049, 20.501]]}, "structure_relaxed_in_r2scan": {"lattice_angstrom": [[0.0, 7.223, 0.0], [-14.596, -3.612, 0.0], [-3.71, 0.327, 38.427]], "species": ["Ga", "Ga", "Ga", "Ga", "Ti", "Ti", "Ti", "Ti", "Ga", "Ga", "Ga", "Ga", "Ga", "Ga", "Ga", "Ga", "Ga", "S", "Ga", "Ti", "Ti", "S", "Ti", "Ti", "Ga", "Ga", "S", "S", "S", "S", "S", "S", "S", "Cd", "Cd", "Cd", "Cd", "Cd", "Cd", "Cd", "S", "S", "S", "S", "S", "S", "S", "Cd", "Cd", "Cd", "Cd", "Cd", "Cd", "Cd", "S", "S", "S", "S", "S", "S", "S", "Cd", "Cd", "Cd", "Cd", "Cd", "Cd", "Cd", "S", "S", "S", "S", "S", "S", "S", "Cd", "Cd", "Cd", "Cd", "Cd", "Cd", "Cd", "S", "S", "S", "S", "S", "S", "S", "Cd", "Cd", "Cd", "Cd", "Cd", "Cd", "Cd", "S", "S", "S", "S", "S", "S", "S", "Cd", "Cd", "Cd", "Cd", "Cd", "Cd", "Cd", "S", "S", "S", "S", "S", "S", "S", "Cd", "Cd", "Cd", "Cd", "Cd", "Cd", "Cd", "S", "S", "S", "S", "S", "S", "S", "S", "Ti", "Ga", "Ga", "Ti", "Ti", "Ti", "Ga", "Ga", "Ga", "Ga", "Ga", "Ga", "Ga", "Ga", "Ga", "Ga", "Ga", "Ti", "Ti", "Ti", "Ti", "Ga", "Ga", "Ga", "Ga", "Ga", "Ga", "Ga", "Ga", "Ga", "Ga", "Ga", "Ga", "Ti", "Ti", "Ti", "Ti", "Ga", "Ga", "Ga", "Ga", "Ga", "Ga", "Ga", "Ga", "Ga", "Ga", "Ga", "Ga", "Ti", "Ti", "Ti", "Ti", "Ga", "Ga", "Ga", "Ga", "Ga", "Ga", "Ga", "Ga"], "cartesian_positions_angstrom": [[-5.986, -0.803, -17.166], [-9.742, -1.787, -17.173], [-13.407, -2.678, -17.065], [-2.405, 0.014, -16.967], [-3.17, 2.659, -16.558], [-6.876, 1.805, -16.516], [-14.178, -0.049, -16.428], [-10.285, 1.037, -16.462], [-7.405, 4.483, -16.104], [-11.222, 3.616, -16.001], [-3.91, 5.341, -15.96], [-0.14, 6.214, -15.818], [-8.15, -0.257, -15.508], [-11.921, -0.842, -15.365], [-4.65, 0.966, -15.12], [-0.927, 1.501, -15.049], [-1.8, 4.206, -14.955], [-8.761, 2.739, -15.017], [-5.286, 3.475, -14.828], [-9.626, -2.152, -14.266], [-6.064, -1.126, -14.163], [-10.225, 0.231, -14.121], [-2.796, -0.491, -13.889], [-12.863, -2.895, -14.029], [-13.929, 0.517, -13.853], [-6.929, 1.577, -13.631], [-1.61, 4.933, -12.751], [-12.989, 2.305, -12.695], [-7.765, 5.263, -12.578], [-2.062, 1.321, -12.634], [-10.909, 4.51, -12.453], [-4.55, 5.981, -12.328], [-13.57, -1.203, -12.356], [-6.208, 3.36, -11.631], [-8.411, 0.355, -11.54], [-0.158, 0.096, -11.41], [-3.267, 3.634, -11.294], [-11.404, -0.367, -11.203], [-10.453, 2.311, -11.256], [-4.461, 1.054, -11.216], [-2.142, 3.63, -8.938], [-14.598, 3.589, -8.922], [-6.31, 3.628, -8.973], [-8.268, -0.014, -8.917], [-10.414, 3.55, -8.907], [-12.466, -0.056, -8.819], [-4.166, 0.074, -8.831], [-0.026, 2.417, -8.098], [-2.11, 6.021, -8.062], [-6.224, -1.216, -8.068], [-12.476, 2.367, -8.052], [-10.338, -1.251, -8.046], [-8.335, 2.378, -8.042], [-4.238, 2.486, -8.006], [-14.596, -1.204, -5.5], [-10.426, -1.204, -5.5], [-12.511, 2.408, -5.5], [-6.256, -1.204, -5.5], [-8.341, 2.408, -5.5], [-2.085, 6.019, -5.5], [-4.17, 2.408, -5.5], [-12.511, 0.0, -4.666], [-8.341, 0.0, -4.666], [-10.426, 3.612, -4.666], [-4.17, 0.0, -4.666], [-6.256, 3.612, -4.666], [0.0, 0.0, -4.666], [-2.085, 3.612, -4.666], [-12.511, 0.0, -2.112], [-8.341, 0.0, -2.112], [-10.426, 3.612, -2.112], [-4.17, 0.0, -2.112], [-6.256, 3.612, -2.112], [0.0, 0.0, -2.112], [-2.085, 3.612, -2.112], [-14.596, -1.204, -1.277], [-10.426, -1.204, -1.277], [-12.511, 2.408, -1.277], [-6.256, -1.204, -1.277], [-8.341, 2.408, -1.277], [-2.085, 6.019, -1.277], [-4.17, 2.408, -1.277], [-14.596, -1.204, 1.277], [-10.426, -1.204, 1.277], [-12.511, 2.408, 1.277], [-6.256, -1.204, 1.277], [-8.341, 2.408, 1.277], [-2.085, 6.019, 1.277], [-4.17, 2.408, 1.277], [-12.511, 0.0, 2.112], [-8.341, 0.0, 2.112], [-10.426, 3.612, 2.112], [-4.17, 0.0, 2.112], [-6.256, 3.612, 2.112], [0.0, 0.0, 2.112], [-2.085, 3.612, 2.112], [-12.511, 0.0, 4.666], [-8.341, 0.0, 4.666], [-10.426, 3.612, 4.666], [-4.17, 0.0, 4.666], [-6.256, 3.612, 4.666], [0.0, 0.0, 4.666], [-2.085, 3.612, 4.666], [-14.596, -1.204, 5.5], [-10.426, -1.204, 5.5], [-12.511, 2.408, 5.5], [-6.256, -1.204, 5.5], [-8.341, 2.408, 5.5], [-2.085, 6.019, 5.5], [-4.17, 2.408, 5.5], [-4.188, 2.408, 8.031], [-10.421, -1.256, 8.04], [-14.578, -1.157, 8.054], [-8.437, 2.388, 8.049], [-6.232, -1.24, 8.056], [-2.053, 6.044, 8.084], [-12.588, 2.391, 8.104], [-6.322, 3.562, 8.75], [-2.081, 3.616, 8.837], [-10.519, 3.598, 8.972], [-8.354, -0.027, 8.814], [-4.158, -0.011, 8.814], [-12.489, -0.012, 9.057], [-0.014, 0.058, 8.998], [-10.744, 2.122, 11.252], [-14.219, 1.092, 11.278], [-6.488, 3.034, 11.314], [-11.6, -1.294, 11.255], [-2.934, 3.781, 11.335], [-0.513, 1.255, 11.339], [-4.145, 0.422, 11.363], [-7.935, -0.249, 11.339], [-9.996, 0.054, 12.537], [-12.814, 2.337, 12.594], [-4.818, 4.23, 12.609], [-6.168, 0.891, 12.594], [-13.559, -0.967, 12.64], [-2.511, 1.671, 12.662], [-1.49, 5.072, 12.68], [-10.219, 2.89, 13.339], [-7.404, 3.661, 13.322], [-3.93, -0.482, 13.62], [-0.262, 0.436, 13.642], [-7.717, -0.988, 13.766], [-11.299, -1.926, 13.786], [-8.332, 1.554, 14.471], [-12.038, 0.715, 14.447], [-4.693, 2.455, 14.438], [-1.081, 3.352, 14.466], [-5.504, 5.212, 14.955], [-12.717, 3.42, 14.982], [-1.824, 6.127, 15.039], [-9.111, 4.389, 15.069], [-2.525, 1.529, 15.534], [-6.112, 0.656, 15.586], [-9.86, -0.211, 15.612], [-13.521, -1.16, 15.536], [-3.259, 4.181, 16.004], [-6.888, 3.331, 16.133], [-10.542, 2.441, 16.15], [-14.198, 1.481, 16.006], [-0.351, 0.598, 16.708], [-3.97, -0.314, 16.726], [-7.612, -1.169, 16.719], [-11.296, -2.091, 16.716], [-1.081, 3.302, 17.303], [-4.706, 2.395, 17.296], [-8.336, 1.501, 17.284], [-12.019, 0.591, 17.281], [-1.798, 5.942, 17.904], [-5.404, 5.059, 17.881], [-9.056, 4.172, 17.877], [-12.75, 3.238, 17.815], [-2.526, 1.419, 18.451], [-6.137, 0.519, 18.481], [-9.788, -0.37, 18.418], [-13.48, -1.294, 18.417], [-14.232, 1.378, 18.998], [-3.235, 4.116, 19.063], [-6.876, 3.213, 19.025], [-10.476, 2.297, 18.979], [-0.343, 0.447, 19.6], [-3.933, -0.458, 19.653], [-7.614, -1.352, 19.614], [-11.237, -2.224, 19.547], [-1.052, 3.146, 20.236], [-4.688, 2.203, 20.25], [-8.263, 1.326, 20.209], [-11.951, 0.402, 20.134], [-1.756, 5.826, 20.979], [-5.407, 4.9, 20.733], [-9.063, 3.962, 20.733], [-12.667, 3.058, 20.485]]}}, {"contact_face": "(103)", "contact_strains_percent": [2.3, -4.0], "area_angstrom2": 105.4, "formula": "Cd47Ga64S57Ti25", "electron_barrier_eV": 0.12, "hole_barrier_eV": 2.04, "interface_energy_J_per_m2": 0.56, "rough_electron_barrier_at_the_opposite_face_eV": 0.3, "depth_of_the_deepest_atom_whose_bonding_differs_from_the_bulks_angstrom": 4.3, "k_mesh": [4, 2, 1], "largest_force_eV_per_angstrom": 0.048, "relaxation_settled": true, "thickest_mixed_layer_angstrom": 0.0, "contact_atoms": 89, "contact_atoms_over_3.6_angstrom_from_the_semiconductors": 56, "structure_from_the_learned_potential": {"lattice_angstrom": [[0.0, 7.223, 0.0], [-14.596, -3.612, 0.0], [-1.876, -1.04, 38.532]], "species": ["Ga", "Ga", "Ga", "Ga", "Ti", "Ti", "Ti", "Ti", "Ga", "Ga", "Ga", "Ga", "Ga", "Ga", "Ga", "Ga", "Ga", "Ga", "Ga", "Ga", "Ti", "Ti", "Ti", "Ti", "S", "S", "S", "S", "S", "S", "S", "Cd", "Cd", "Cd", "Cd", "Cd", "S", "S", "S", "S", "S", "S", "S", "Cd", "Cd", "Cd", "Cd", "Cd", "Cd", "Cd", "S", "S", "S", "S", "S", "S", "S", "Cd", "Cd", "Cd", "Cd", "Cd", "Cd", "Cd", "S", "S", "S", "S", "S", "S", "S", "Cd", "Cd", "Cd", "Cd", "Cd", "Cd", "Cd", "S", "S", "S", "S", "S", "S", "S", "Cd", "Cd", "Cd", "Cd", "Cd", "Cd", "Cd", "S", "S", "S", "S", "S", "S", "S", "Cd", "Cd", "Cd", "Cd", "Cd", "Cd", "Cd", "S", "S", "S", "S", "S", "S", "S", "Cd", "Cd", "Cd", "Cd", "Cd", "Cd", "Cd", "S", "S", "S", "S", "S", "S", "S", "S", "Ga", "Ga", "Ti", "Ga", "Ga", "Ti", "Ti", "Ti", "Ti", "Ga", "Ga", "Ga", "Ga", "Ga", "Ga", "Ga", "Ga", "Ga", "Ga", "Ga", "Ga", "Ti", "Ti", "Ti", "Ti", "Ga", "Ga", "Ga", "Ga", "Ga", "Ga", "Ga", "Ga", "Ga", "Ga", "Ga", "Ga", "Ti", "Ti", "Ti", "Ti", "Ga", "Ga", "Ga", "Ga", "Ga", "Ga", "Ga", "Ga", "Ga", "Ga", "Ga", "Ga", "Ti", "Ti", "Ti", "Ti", "Ga", "Ga", "Ga", "Ga", "Ga", "Ga", "Ga", "Ga"], "cartesian_positions_angstrom": [[-11.513, 0.376, -16.796], [-4.233, 2.202, -16.835], [-11.53, 4.042, -16.808], [-4.237, 5.855, -16.834], [-14.467, 0.381, -16.285], [-7.155, -1.396, -16.263], [-7.116, 2.239, -16.247], [-14.369, -3.19, -16.233], [-10.004, 2.206, -15.656], [-2.716, 4.031, -15.649], [-2.702, 0.406, -15.642], [-9.899, -1.395, -15.55], [-5.707, 4.064, -15.046], [-5.71, 0.383, -15.032], [-12.977, -1.322, -14.981], [-12.988, 2.105, -15.004], [-1.122, 5.834, -14.68], [-8.351, 0.523, -14.552], [-1.237, 2.208, -14.562], [-8.551, 3.883, -14.274], [-11.401, 3.979, -14.012], [-4.096, 2.229, -14.014], [-3.978, 5.83, -13.906], [-11.114, 0.421, -13.712], [-4.976, 0.462, -12.642], [-12.12, 2.279, -12.5], [-1.893, 5.872, -12.499], [-9.137, 0.472, -12.421], [-4.68, 3.978, -12.4], [-11.844, -1.528, -12.471], [-1.158, 2.08, -12.158], [-9.713, 2.996, -11.512], [-7.061, 3.791, -11.45], [-2.846, 0.521, -11.048], [-2.415, 3.943, -11.035], [-13.592, -1.756, -10.706], [-10.432, 3.533, -9.062], [-14.532, -3.528, -9.036], [-12.572, -0.098, -8.947], [-8.374, -0.025, -9.012], [-6.377, 3.641, -8.947], [-4.102, 0.077, -8.94], [-2.172, 3.712, -8.623], [-12.506, 2.359, -8.122], [-10.379, -1.236, -8.116], [-6.4, -1.173, -8.069], [-8.408, 2.275, -8.041], [-4.348, 2.454, -8.024], [-2.022, 6.201, -7.989], [-0.046, 2.44, -7.936], [-14.596, -1.204, -5.5], [-10.426, -1.204, -5.5], [-12.511, 2.408, -5.5], [-6.256, -1.204, -5.5], [-8.341, 2.408, -5.5], [-2.085, 6.019, -5.5], [-4.17, 2.408, -5.5], [-12.511, 0.0, -4.666], [-8.341, 0.0, -4.666], [-10.426, 3.612, -4.666], [-4.17, 0.0, -4.666], [-6.256, 3.612, -4.666], [0.0, 0.0, -4.666], [-2.085, 3.612, -4.666], [-12.511, 0.0, -2.112], [-8.341, 0.0, -2.112], [-10.426, 3.612, -2.112], [-4.17, 0.0, -2.112], [-6.256, 3.612, -2.112], [0.0, 0.0, -2.112], [-2.085, 3.612, -2.112], [-14.596, -1.204, -1.277], [-10.426, -1.204, -1.277], [-12.511, 2.408, -1.277], [-6.256, -1.204, -1.277], [-8.341, 2.408, -1.277], [-2.085, 6.019, -1.277], [-4.17, 2.408, -1.277], [-14.596, -1.204, 1.277], [-10.426, -1.204, 1.277], [-12.511, 2.408, 1.277], [-6.256, -1.204, 1.277], [-8.341, 2.408, 1.277], [-2.085, 6.019, 1.277], [-4.17, 2.408, 1.277], [-12.511, 0.0, 2.112], [-8.341, 0.0, 2.112], [-10.426, 3.612, 2.112], [-4.17, 0.0, 2.112], [-6.256, 3.612, 2.112], [0.0, 0.0, 2.112], [-2.085, 3.612, 2.112], [-12.511, 0.0, 4.666], [-8.341, 0.0, 4.666], [-10.426, 3.612, 4.666], [-4.17, 0.0, 4.666], [-6.256, 3.612, 4.666], [0.0, 0.0, 4.666], [-2.085, 3.612, 4.666], [-14.596, -1.204, 5.5], [-10.426, -1.204, 5.5], [-12.511, 2.408, 5.5], [-6.256, -1.204, 5.5], [-8.341, 2.408, 5.5], [-2.085, 6.019, 5.5], [-4.17, 2.408, 5.5], [-4.252, 2.265, 8.03], [-1.943, 5.988, 8.035], [-0.02, 2.474, 8.049], [-8.414, 2.317, 8.072], [-10.479, -1.044, 8.102], [-6.289, -1.33, 8.064], [-12.519, 2.579, 8.122], [-12.619, 0.181, 8.86], [-4.159, -0.183, 8.72], [-2.177, 3.566, 8.714], [-10.361, 3.744, 8.75], [-6.307, 3.493, 8.884], [-8.328, -0.044, 9.113], [-0.01, 0.118, 9.048], [-3.226, -0.625, 11.148], [-3.143, 3.158, 11.16], [-14.19, 1.121, 11.245], [-10.252, 1.103, 11.317], [-10.198, -2.549, 11.351], [-6.894, 3.057, 11.371], [-7.128, -0.549, 11.4], [-14.433, -2.553, 11.46], [-11.602, -0.723, 12.017], [-11.588, 2.912, 12.119], [-1.704, 4.836, 12.104], [-4.409, 4.869, 12.389], [-4.174, 1.207, 12.465], [-6.789, 1.23, 12.913], [-6.873, 4.832, 12.939], [-14.009, -0.716, 12.978], [-14.006, 2.976, 13.03], [-9.656, 1.162, 13.669], [-9.655, 4.765, 13.738], [-2.235, 2.812, 13.69], [-2.235, -0.438, 13.728], [-12.428, 1.126, 14.206], [-12.44, -2.455, 14.244], [-5.357, -0.587, 14.314], [-5.366, 3.017, 14.357], [-8.135, 2.972, 14.712], [-8.14, -0.61, 14.73], [-0.732, 4.775, 14.722], [-0.616, 1.176, 14.857], [-3.622, 4.805, 15.239], [-3.631, 1.198, 15.299], [-10.907, -0.64, 15.424], [-10.92, 2.963, 15.422], [-6.564, 1.189, 15.946], [-13.775, -0.61, 15.936], [-6.575, 4.814, 15.938], [-13.777, 2.935, 15.937], [-9.422, 1.178, 16.606], [-2.082, 2.984, 16.495], [-9.434, 4.778, 16.624], [-2.081, 6.603, 16.495], [-4.954, 2.996, 17.07], [-12.249, 1.174, 17.113], [-4.96, -0.625, 17.062], [-12.278, -2.448, 17.093], [-0.527, 1.174, 17.698], [-7.845, -0.624, 17.658], [-0.548, 4.785, 17.652], [-7.841, 2.986, 17.66], [-3.424, 1.174, 18.212], [-10.75, -0.637, 18.273], [-3.424, 4.798, 18.192], [-10.759, 2.984, 18.286], [-6.348, 1.183, 18.866], [-13.622, -0.622, 18.847], [-6.336, 4.791, 18.845], [-13.643, 2.97, 18.876], [-1.888, 2.987, 19.382], [-9.199, 1.193, 19.418], [-1.884, 6.59, 19.394], [-9.191, 4.777, 19.424], [-12.075, -2.435, 19.974], [-4.783, -0.628, 19.942], [-12.077, 1.175, 19.988], [-4.758, 2.989, 19.934], [-0.38, 1.184, 20.574], [-7.688, -0.625, 20.559], [-0.362, 4.771, 20.59], [-7.679, 2.99, 20.573], [-3.251, 1.157, 21.089], [-10.542, -0.622, 21.118], [-3.221, 4.804, 21.063], [-10.608, 2.986, 21.216]]}, "structure_relaxed_in_r2scan": {"lattice_angstrom": [[0.0, 7.223, 0.0], [-14.596, -3.612, 0.0], [-1.865, -1.017, 38.551]], "species": ["Ga", "Ga", "Ga", "Ga", "Ti", "Ti", "Ti", "Ti", "Ga", "Ga", "Ga", "Ga", "Ga", "Ga", "Ga", "Ga", "Ga", "Ga", "Ga", "Ga", "Ti", "Ti", "Ti", "Ti", "S", "S", "S", "S", "S", "S", "S", "Cd", "Cd", "Cd", "Cd", "Cd", "S", "S", "S", "S", "S", "S", "S", "Cd", "Cd", "Cd", "Cd", "Cd", "Cd", "Cd", "S", "S", "S", "S", "S", "S", "S", "Cd", "Cd", "Cd", "Cd", "Cd", "Cd", "Cd", "S", "S", "S", "S", "S", "S", "S", "Cd", "Cd", "Cd", "Cd", "Cd", "Cd", "Cd", "S", "S", "S", "S", "S", "S", "S", "Cd", "Cd", "Cd", "Cd", "Cd", "Cd", "Cd", "S", "S", "S", "S", "S", "S", "S", "Cd", "Cd", "Cd", "Cd", "Cd", "Cd", "Cd", "S", "S", "S", "S", "S", "S", "S", "Cd", "Cd", "Cd", "Cd", "Cd", "Cd", "Cd", "S", "S", "S", "S", "S", "S", "S", "S", "Ga", "Ga", "Ti", "Ga", "Ga", "Ti", "Ti", "Ti", "Ti", "Ga", "Ga", "Ga", "Ga", "Ga", "Ga", "Ga", "Ga", "Ga", "Ga", "Ga", "Ga", "Ti", "Ti", "Ti", "Ti", "Ga", "Ga", "Ga", "Ga", "Ga", "Ga", "Ga", "Ga", "Ga", "Ga", "Ga", "Ga", "Ti", "Ti", "Ti", "Ti", "Ga", "Ga", "Ga", "Ga", "Ga", "Ga", "Ga", "Ga", "Ga", "Ga", "Ga", "Ga", "Ti", "Ti", "Ti", "Ti", "Ga", "Ga", "Ga", "Ga", "Ga", "Ga", "Ga", "Ga"], "cartesian_positions_angstrom": [[-11.543, 0.38, -16.774], [-4.255, 2.214, -16.799], [-11.53, 4.042, -16.773], [-4.236, 5.837, -16.773], [-14.485, 0.39, -16.304], [-7.196, -1.416, -16.283], [-7.092, 2.242, -16.248], [-14.321, -3.18, -16.215], [-9.986, 2.199, -15.645], [-2.705, 4.012, -15.616], [-2.681, 0.433, -15.578], [-9.956, -1.376, -15.578], [-5.915, 4.098, -14.827], [-5.75, 0.336, -15.03], [-13.054, -1.272, -14.84], [-13.04, 2.081, -14.91], [-1.066, 5.854, -14.633], [-8.342, 0.469, -14.574], [-1.149, 2.217, -14.488], [-8.598, 3.976, -14.277], [-11.432, 3.965, -14.062], [-4.228, 2.261, -14.068], [-3.966, 5.808, -13.852], [-11.028, 0.499, -13.628], [-5.061, 0.421, -12.678], [-12.138, 2.298, -12.481], [-1.85, 5.849, -12.469], [-9.046, 0.433, -12.398], [-4.617, 3.946, -12.333], [-11.988, -1.442, -12.611], [-1.186, 2.039, -12.13], [-9.689, 2.932, -11.572], [-7.049, 3.768, -11.532], [-2.972, 0.493, -11.138], [-2.399, 3.926, -10.994], [-13.603, -1.846, -10.741], [-10.418, 3.526, -9.092], [-14.497, -3.542, -8.994], [-12.551, -0.12, -8.998], [-8.361, -0.01, -8.987], [-6.364, 3.644, -8.977], [-4.092, 0.085, -8.94], [-2.131, 3.707, -8.58], [-12.464, 2.328, -8.133], [-10.371, -1.248, -8.137], [-6.371, -1.176, -8.09], [-8.39, 2.311, -8.055], [-4.333, 2.474, -8.037], [-2.015, 6.207, -8.001], [0.004, 2.438, -7.94], [-14.596, -1.204, -5.5], [-10.426, -1.204, -5.5], [-12.511, 2.408, -5.5], [-6.256, -1.204, -5.5], [-8.341, 2.408, -5.5], [-2.085, 6.019, -5.5], [-4.17, 2.408, -5.5], [-12.511, 0.0, -4.666], [-8.341, 0.0, -4.666], [-10.426, 3.612, -4.666], [-4.17, 0.0, -4.666], [-6.256, 3.612, -4.666], [0.0, 0.0, -4.666], [-2.085, 3.612, -4.666], [-12.511, 0.0, -2.112], [-8.341, 0.0, -2.112], [-10.426, 3.612, -2.112], [-4.17, 0.0, -2.112], [-6.256, 3.612, -2.112], [0.0, 0.0, -2.112], [-2.085, 3.612, -2.112], [-14.596, -1.204, -1.277], [-10.426, -1.204, -1.277], [-12.511, 2.408, -1.277], [-6.256, -1.204, -1.277], [-8.341, 2.408, -1.277], [-2.085, 6.019, -1.277], [-4.17, 2.408, -1.277], [-14.596, -1.204, 1.277], [-10.426, -1.204, 1.277], [-12.511, 2.408, 1.277], [-6.256, -1.204, 1.277], [-8.341, 2.408, 1.277], [-2.085, 6.019, 1.277], [-4.17, 2.408, 1.277], [-12.511, 0.0, 2.112], [-8.341, 0.0, 2.112], [-10.426, 3.612, 2.112], [-4.17, 0.0, 2.112], [-6.256, 3.612, 2.112], [0.0, 0.0, 2.112], [-2.085, 3.612, 2.112], [-12.511, 0.0, 4.666], [-8.341, 0.0, 4.666], [-10.426, 3.612, 4.666], [-4.17, 0.0, 4.666], [-6.256, 3.612, 4.666], [0.0, 0.0, 4.666], [-2.085, 3.612, 4.666], [-14.596, -1.204, 5.5], [-10.426, -1.204, 5.5], [-12.511, 2.408, 5.5], [-6.256, -1.204, 5.5], [-8.341, 2.408, 5.5], [-2.085, 6.019, 5.5], [-4.17, 2.408, 5.5], [-4.234, 2.242, 8.014], [-1.975, 5.975, 8.023], [-0.01, 2.443, 8.049], [-8.396, 2.312, 8.046], [-10.492, -1.088, 8.094], [-6.321, -1.347, 8.027], [-12.496, 2.5, 8.126], [-12.619, 0.107, 9.015], [-4.204, -0.209, 8.733], [-2.159, 3.549, 8.754], [-10.353, 3.702, 8.805], [-6.278, 3.483, 8.891], [-8.364, -0.044, 9.097], [0.008, 0.064, 9.038], [-3.331, -0.591, 11.154], [-3.283, 3.259, 11.154], [-14.269, 1.212, 11.183], [-10.187, 1.18, 11.358], [-10.179, -2.507, 11.379], [-6.934, 3.067, 11.331], [-7.146, -0.52, 11.33], [-14.498, -2.535, 11.436], [-11.617, -0.649, 11.949], [-11.559, 2.947, 12.201], [-1.723, 4.858, 12.124], [-4.42, 4.926, 12.439], [-4.133, 1.227, 12.524], [-6.811, 1.242, 12.876], [-6.93, 4.868, 12.878], [-14.041, -0.694, 12.921], [-14.029, 3.001, 13.026], [-9.659, 1.193, 13.695], [-9.663, 4.799, 13.752], [-2.203, 2.828, 13.713], [-2.225, -0.436, 13.768], [-12.428, 1.129, 14.131], [-12.42, -2.404, 14.176], [-5.352, -0.573, 14.261], [-5.355, 3.05, 14.278], [-8.125, 2.998, 14.715], [-8.146, -0.588, 14.766], [-0.74, 4.796, 14.739], [-0.597, 1.201, 14.862], [-3.598, 4.819, 15.26], [-3.618, 1.226, 15.298], [-10.898, -0.616, 15.413], [-10.92, 2.986, 15.397], [-6.522, 1.212, 15.946], [-13.745, -0.591, 15.943], [-6.528, 4.836, 15.936], [-13.75, 2.966, 15.935], [-9.4, 1.201, 16.586], [-2.056, 2.996, 16.498], [-9.407, 4.798, 16.601], [-2.066, 6.637, 16.507], [-4.936, 3.013, 17.075], [-12.242, 1.189, 17.111], [-4.937, -0.598, 17.076], [-12.254, -2.42, 17.099], [-0.524, 1.196, 17.709], [-7.819, -0.604, 17.667], [-0.534, 4.806, 17.653], [-7.82, 3.005, 17.656], [-3.39, 1.2, 18.243], [-10.71, -0.614, 18.25], [-3.389, 4.812, 18.199], [-10.715, 2.999, 18.271], [-6.311, 1.21, 18.86], [-13.611, -0.606, 18.857], [-6.307, 4.805, 18.844], [-13.605, 2.992, 18.859], [-1.87, 3.01, 19.432], [-9.164, 1.224, 19.444], [-1.863, 6.613, 19.428], [-9.171, 4.792, 19.441], [-12.062, -2.411, 20.002], [-4.77, -0.609, 19.965], [-12.061, 1.188, 19.993], [-4.756, 3.017, 19.986], [-0.334, 1.194, 20.596], [-7.627, -0.616, 20.558], [-0.32, 4.801, 20.622], [-7.634, 3.018, 20.622], [-3.271, 1.166, 21.155], [-10.51, -0.592, 21.112], [-3.226, 4.847, 21.122], [-10.607, 2.989, 21.221]]}}, {"contact_face": "(101)", "contact_strains_percent": [3.6, -2.5], "area_angstrom2": 90.4, "formula": "Cd41Ga52S49Ti21", "electron_barrier_eV": -0.15, "hole_barrier_eV": 2.31, "interface_energy_J_per_m2": 0.61, "rough_electron_barrier_at_the_opposite_face_eV": 0.06, "k_mesh": [4, 2, 1], "largest_force_eV_per_angstrom": 0.036, "relaxation_settled": true, "thickest_mixed_layer_angstrom": 2.6, "contact_atoms": 73, "contact_atoms_over_3.6_angstrom_from_the_semiconductors": 42, "structure_from_the_learned_potential": {"lattice_angstrom": [[0.0, 7.223, 0.0], [-12.511, 0.0, 0.0], [2.29, -1.508, 38.017]], "species": ["Ga", "Ga", "Ga", "Ga", "Ga", "Ga", "Ga", "Ga", "Ga", "Ga", "Ti", "Ti", "Ti", "Ti", "Ti", "Ga", "Ga", "S", "Ga", "S", "S", "S", "S", "S", "S", "Cd", "Cd", "Cd", "Cd", "Cd", "Ga", "S", "S", "S", "S", "S", "S", "Cd", "Cd", "Cd", "Cd", "Cd", "Cd", "S", "S", "S", "S", "S", "S", "Cd", "Cd", "Cd", "Cd", "Cd", "Cd", "S", "S", "S", "S", "S", "S", "Cd", "Cd", "Cd", "Cd", "Cd", "Cd", "S", "S", "S", "S", "S", "S", "Cd", "Cd", "Cd", "Cd", "Cd", "Cd", "S", "S", "S", "S", "S", "S", "Cd", "Cd", "Cd", "Cd", "Cd", "Cd", "S", "S", "S", "S", "S", "S", "Cd", "Cd", "Cd", "Cd", "Cd", "Cd", "S", "S", "Ti", "S", "S", "S", "S", "Ga", "Ga", "Ga", "Ti", "Ti", "Ti", "Ti", "Ti", "Ga", "Ga", "Ga", "Ga", "Ga", "Ga", "Ga", "Ga", "Ga", "Ga", "Ga", "Ga", "Ga", "Ga", "Ga", "Ti", "Ti", "Ti", "Ti", "Ti", "Ga", "Ga", "Ga", "Ga", "Ga", "Ga", "Ga", "Ga", "Ga", "Ga", "Ga", "Ga", "Ga", "Ga", "Ga", "Ti", "Ti", "Ti", "Ti", "Ti", "Ga", "Ga", "Ga", "Ga", "Ga"], "cartesian_positions_angstrom": [[-6.672, 3.324, -16.343], [-1.633, 1.788, -16.36], [-9.209, 0.435, -16.302], [-4.37, 6.238, -16.185], [-11.711, 4.687, -16.193], [-2.094, 4.558, -15.431], [-4.725, 1.526, -15.344], [-9.608, 3.181, -15.366], [-11.934, 0.313, -15.365], [-7.012, 6.109, -15.305], [-2.416, 7.181, -14.58], [-9.837, 5.832, -14.536], [-7.496, 1.541, -14.518], [-4.946, 4.333, -14.41], [-0.117, 2.752, -14.336], [-2.898, 2.576, -14.006], [-0.271, 5.637, -13.954], [-7.342, 3.987, -13.809], [-10.149, 1.33, -13.679], [-3.81, 6.069, -12.886], [-1.289, 1.125, -12.79], [-0.363, 4.151, -12.251], [-9.926, 5.747, -12.114], [-7.339, 1.221, -12.116], [-4.357, 3.017, -12.106], [-10.526, 3.208, -11.505], [-4.922, 0.596, -11.423], [-11.568, 0.477, -11.361], [-6.488, 4.259, -11.197], [-2.602, 4.545, -11.102], [-7.884, 6.43, -11.132], [-4.212, 0.016, -9.014], [-12.458, 0.03, -9.0], [-10.398, 3.551, -8.957], [-8.362, 7.127, -8.905], [-2.091, 3.711, -8.784], [-6.254, 3.54, -8.754], [0.018, 2.42, -8.05], [-8.358, 2.333, -8.046], [-10.468, 5.942, -8.043], [-4.132, 2.38, -8.027], [-2.069, 6.148, -8.031], [-6.223, 5.983, -8.013], [-10.426, 6.019, -5.5], [-12.511, 2.408, -5.5], [-6.256, 6.019, -5.5], [-8.341, 2.408, -5.5], [-2.085, 6.019, -5.5], [-4.17, 2.408, -5.5], [-8.341, 0.0, -4.666], [-10.426, 3.612, -4.666], [-4.17, 0.0, -4.666], [-6.256, 3.612, -4.666], [0.0, 0.0, -4.666], [-2.085, 3.612, -4.666], [-8.341, 0.0, -2.112], [-10.426, 3.612, -2.112], [-4.17, 0.0, -2.112], [-6.256, 3.612, -2.112], [0.0, 0.0, -2.112], [-2.085, 3.612, -2.112], [-10.426, 6.019, -1.277], [-12.511, 2.408, -1.277], [-6.256, 6.019, -1.277], [-8.341, 2.408, -1.277], [-2.085, 6.019, -1.277], [-4.17, 2.408, -1.277], [-10.426, 6.019, 1.277], [-12.511, 2.408, 1.277], [-6.256, 6.019, 1.277], [-8.341, 2.408, 1.277], [-2.085, 6.019, 1.277], [-4.17, 2.408, 1.277], [-8.341, 0.0, 2.112], [-10.426, 3.612, 2.112], [-4.17, 0.0, 2.112], [-6.256, 3.612, 2.112], [0.0, 0.0, 2.112], [-2.085, 3.612, 2.112], [-8.341, 0.0, 4.666], [-10.426, 3.612, 4.666], [-4.17, 0.0, 4.666], [-6.256, 3.612, 4.666], [0.0, 0.0, 4.666], [-2.085, 3.612, 4.666], [-10.426, 6.019, 5.5], [-12.511, 2.408, 5.5], [-6.256, 6.019, 5.5], [-8.341, 2.408, 5.5], [-2.085, 6.019, 5.5], [-4.17, 2.408, 5.5], [-12.488, 2.426, 8.007], [-8.311, 2.29, 8.046], [-6.348, 6.071, 8.063], [-4.227, 2.43, 8.135], [-10.301, 5.955, 8.134], [-2.156, 6.102, 8.065], [-12.433, 7.196, 8.543], [-2.106, 3.619, 8.682], [-6.351, 3.671, 8.801], [-10.36, 3.522, 8.868], [-4.303, 0.017, 8.913], [-8.317, 0.023, 9.233], [-1.181, 4.219, 11.017], [-12.417, 0.148, 11.13], [-2.044, 6.307, 11.61], [-10.13, 2.634, 11.327], [-6.973, 4.044, 11.323], [-4.375, 6.716, 11.469], [-7.996, 0.261, 11.835], [-1.228, 1.664, 12.303], [-5.314, 2.809, 12.244], [-10.94, 4.652, 12.434], [-10.365, 0.3, 12.466], [-8.372, 2.731, 12.982], [-6.142, 5.655, 13.051], [-3.648, 1.124, 13.222], [-1.106, 4.069, 13.377], [-1.671, 6.645, 14.117], [-11.582, 2.408, 13.955], [-3.844, 4.096, 13.908], [-6.372, 1.078, 14.016], [-8.909, 5.438, 13.942], [-6.66, 3.699, 14.81], [-11.899, 5.329, 14.932], [-9.29, 0.907, 14.804], [-4.352, 6.533, 14.934], [-1.898, 2.207, 15.006], [-4.6, 2.082, 15.724], [-2.146, 4.85, 15.858], [-9.622, 3.54, 15.57], [-7.142, 6.389, 15.647], [-12.162, 0.572, 15.776], [-2.483, 0.285, 16.648], [-12.478, 3.195, 16.605], [-7.45, 1.816, 16.57], [-4.983, 4.663, 16.666], [-9.94, 6.146, 16.558], [-2.828, 2.951, 17.515], [-0.298, 5.823, 17.54], [-7.817, 4.441, 17.382], [-5.316, 7.337, 17.428], [-10.276, 1.563, 17.374], [-5.64, 2.75, 18.339], [-3.126, 5.62, 18.342], [-10.578, 4.18, 18.259], [-8.109, 7.088, 18.286], [-0.639, 1.302, 18.364], [-3.455, 1.072, 19.175], [-0.965, 3.935, 19.262], [-8.407, 2.576, 19.161], [-5.992, 5.432, 19.156], [-10.912, 6.884, 19.132], [-1.308, 6.591, 20.058], [-11.28, 2.302, 20.02], [-6.305, 0.86, 20.058], [-3.809, 3.752, 20.043], [-8.807, 5.167, 20.063], [-1.65, 1.985, 20.979], [-11.603, 4.922, 20.859], [-6.58, 3.517, 20.946], [-4.165, 6.392, 20.848], [-9.116, 0.64, 20.856]]}, "structure_relaxed_in_r2scan": {"lattice_angstrom": [[0.0, 7.223, 0.0], [-12.511, 0.0, 0.0], [2.264, -1.494, 38.079]], "species": ["Ga", "Ga", "Ga", "Ga", "Ga", "Ga", "Ga", "Ga", "Ga", "Ga", "Ti", "Ti", "Ti", "Ti", "Ti", "Ga", "Ga", "S", "Ga", "S", "S", "S", "S", "S", "S", "Cd", "Cd", "Cd", "Cd", "Cd", "Ga", "S", "S", "S", "S", "S", "S", "Cd", "Cd", "Cd", "Cd", "Cd", "Cd", "S", "S", "S", "S", "S", "S", "Cd", "Cd", "Cd", "Cd", "Cd", "Cd", "S", "S", "S", "S", "S", "S", "Cd", "Cd", "Cd", "Cd", "Cd", "Cd", "S", "S", "S", "S", "S", "S", "Cd", "Cd", "Cd", "Cd", "Cd", "Cd", "S", "S", "S", "S", "S", "S", "Cd", "Cd", "Cd", "Cd", "Cd", "Cd", "S", "S", "S", "S", "S", "S", "Cd", "Cd", "Cd", "Cd", "Cd", "Cd", "S", "S", "Ti", "S", "S", "S", "S", "Ga", "Ga", "Ga", "Ti", "Ti", "Ti", "Ti", "Ti", "Ga", "Ga", "Ga", "Ga", "Ga", "Ga", "Ga", "Ga", "Ga", "Ga", "Ga", "Ga", "Ga", "Ga", "Ga", "Ti", "Ti", "Ti", "Ti", "Ti", "Ga", "Ga", "Ga", "Ga", "Ga", "Ga", "Ga", "Ga", "Ga", "Ga", "Ga", "Ga", "Ga", "Ga", "Ga", "Ti", "Ti", "Ti", "Ti", "Ti", "Ga", "Ga", "Ga", "Ga", "Ga"], "cartesian_positions_angstrom": [[-6.694, 3.305, -16.324], [-1.703, 1.818, -16.35], [-9.22, 0.452, -16.301], [-4.391, 6.227, -16.172], [-11.686, 4.716, -16.205], [-2.103, 4.565, -15.442], [-4.755, 1.517, -15.342], [-9.628, 3.164, -15.423], [-11.961, 0.326, -15.382], [-7.037, 6.119, -15.248], [-2.438, 7.184, -14.544], [-9.783, 5.856, -14.482], [-7.5, 1.524, -14.521], [-4.977, 4.328, -14.398], [-0.198, 2.81, -14.386], [-2.936, 2.585, -13.987], [-0.228, 5.627, -13.985], [-7.361, 3.954, -13.796], [-10.216, 1.331, -13.724], [-3.813, 6.056, -12.859], [-1.325, 1.191, -12.786], [-0.264, 4.196, -12.23], [-9.871, 5.693, -12.071], [-7.323, 1.252, -12.078], [-4.341, 3.033, -12.071], [-10.419, 3.11, -11.536], [-4.901, 0.608, -11.442], [-11.584, 0.409, -11.416], [-6.491, 4.251, -11.218], [-2.512, 4.511, -11.144], [-7.843, 6.445, -11.147], [-4.208, 0.018, -9.0], [-12.464, 0.017, -9.002], [-10.399, 3.544, -8.952], [-8.355, 7.126, -8.882], [-2.086, 3.698, -8.781], [-6.255, 3.548, -8.744], [0.026, 2.404, -8.071], [-8.359, 2.331, -8.06], [-10.464, 5.937, -8.064], [-4.138, 2.386, -8.044], [-2.074, 6.138, -8.048], [-6.226, 5.986, -8.019], [-10.426, 6.019, -5.5], [-12.511, 2.408, -5.5], [-6.256, 6.019, -5.5], [-8.341, 2.408, -5.5], [-2.085, 6.019, -5.5], [-4.17, 2.408, -5.5], [-8.341, 0.0, -4.666], [-10.426, 3.612, -4.666], [-4.17, 0.0, -4.666], [-6.256, 3.612, -4.666], [0.0, 0.0, -4.666], [-2.085, 3.612, -4.666], [-8.341, 0.0, -2.112], [-10.426, 3.612, -2.112], [-4.17, 0.0, -2.112], [-6.256, 3.612, -2.112], [0.0, 0.0, -2.112], [-2.085, 3.612, -2.112], [-10.426, 6.019, -1.277], [-12.511, 2.408, -1.277], [-6.256, 6.019, -1.277], [-8.341, 2.408, -1.277], [-2.085, 6.019, -1.277], [-4.17, 2.408, -1.277], [-10.426, 6.019, 1.277], [-12.511, 2.408, 1.277], [-6.256, 6.019, 1.277], [-8.341, 2.408, 1.277], [-2.085, 6.019, 1.277], [-4.17, 2.408, 1.277], [-8.341, 0.0, 2.112], [-10.426, 3.612, 2.112], [-4.17, 0.0, 2.112], [-6.256, 3.612, 2.112], [0.0, 0.0, 2.112], [-2.085, 3.612, 2.112], [-8.341, 0.0, 4.666], [-10.426, 3.612, 4.666], [-4.17, 0.0, 4.666], [-6.256, 3.612, 4.666], [0.0, 0.0, 4.666], [-2.085, 3.612, 4.666], [-10.426, 6.019, 5.5], [-12.511, 2.408, 5.5], [-6.256, 6.019, 5.5], [-8.341, 2.408, 5.5], [-2.085, 6.019, 5.5], [-4.17, 2.408, 5.5], [-12.487, 2.435, 7.995], [-8.293, 2.318, 8.014], [-6.348, 6.086, 8.043], [-4.218, 2.451, 8.102], [-10.307, 5.975, 8.095], [-2.163, 6.099, 8.046], [-12.45, 7.198, 8.562], [-2.097, 3.623, 8.734], [-6.333, 3.687, 8.831], [-10.35, 3.548, 8.835], [-4.305, 0.046, 8.925], [-8.328, 0.046, 9.223], [-1.267, 4.198, 11.071], [-12.394, 0.081, 11.126], [-2.045, 6.297, 11.663], [-10.104, 2.697, 11.267], [-6.912, 4.044, 11.328], [-4.35, 6.722, 11.43], [-7.969, 0.281, 11.787], [-1.142, 1.631, 12.345], [-5.266, 2.813, 12.282], [-10.839, 4.601, 12.52], [-10.291, 0.423, 12.362], [-8.365, 2.766, 13.002], [-6.097, 5.643, 13.094], [-3.594, 1.086, 13.235], [-1.103, 4.041, 13.418], [-1.636, 6.618, 14.172], [-11.59, 2.386, 14.022], [-3.845, 4.053, 13.998], [-6.369, 1.062, 14.006], [-8.898, 5.417, 13.981], [-6.632, 3.674, 14.836], [-11.865, 5.283, 14.939], [-9.274, 0.86, 14.766], [-4.29, 6.505, 14.948], [-1.852, 2.149, 15.017], [-4.588, 2.048, 15.754], [-2.149, 4.826, 15.923], [-9.633, 3.523, 15.639], [-7.111, 6.377, 15.679], [-12.135, 0.536, 15.842], [-2.475, 0.278, 16.714], [-12.512, 3.182, 16.647], [-7.488, 1.809, 16.576], [-4.985, 4.657, 16.693], [-9.947, 6.154, 16.598], [-2.855, 2.948, 17.57], [-0.338, 5.822, 17.593], [-7.835, 4.455, 17.44], [-5.341, 7.331, 17.453], [-10.31, 1.577, 17.447], [-5.665, 2.742, 18.367], [-3.174, 5.626, 18.415], [-10.629, 4.194, 18.316], [-8.134, 7.115, 18.323], [-0.643, 1.293, 18.414], [-3.481, 1.068, 19.234], [-1.002, 3.94, 19.307], [-8.443, 2.591, 19.21], [-6.016, 5.43, 19.193], [-10.934, 6.883, 19.185], [-1.352, 6.598, 20.124], [-11.324, 2.319, 20.096], [-6.344, 0.875, 20.106], [-3.841, 3.74, 20.117], [-8.825, 5.197, 20.102], [-1.695, 1.992, 21.022], [-11.655, 4.952, 20.901], [-6.612, 3.559, 21.01], [-4.229, 6.381, 20.918], [-9.172, 0.66, 20.887]]}}, {"contact_face": "(001)", "contact_strains_percent": [-3.0, -4.0], "area_angstrom2": 105.4, "formula": "Cd49Ga79S58Ti32", "electron_barrier_eV": -0.13, "hole_barrier_eV": 2.3, "interface_energy_J_per_m2": 0.53, "rough_electron_barrier_at_the_opposite_face_eV": 0.12, "depth_of_the_deepest_atom_whose_bonding_differs_from_the_bulks_angstrom": 4.1, "k_mesh": [4, 2, 1], "largest_force_eV_per_angstrom": 0.118, "relaxation_settled": true, "thickest_mixed_layer_angstrom": 0.5, "contact_atoms": 111, "contact_atoms_over_3.6_angstrom_from_the_semiconductors": 76, "structure_from_the_learned_potential": {"lattice_angstrom": [[0.0, 7.223, 0.0], [-14.596, -3.612, 0.0], [-0.654, -1.694, 41.028]], "species": ["Ga", "Ga", "Ga", "Ga", "Ga", "Ga", "Ga", "Ga", "Ga", "Ga", "Ga", "Ga", "Ga", "Ga", "Ga", "Ga", "Ti", "Ga", "Ti", "Ga", "Ga", "Ga", "Ti", "Ti", "Ti", "Ga", "Ga", "Ti", "Ga", "Ti", "S", "S", "S", "S", "S", "S", "S", "S", "Cd", "Cd", "Cd", "Cd", "Cd", "Cd", "Cd", "S", "S", "S", "S", "S", "S", "S", "Cd", "Cd", "Cd", "Cd", "Cd", "Cd", "Cd", "S", "S", "S", "S", "S", "S", "S", "Cd", "Cd", "Cd", "Cd", "Cd", "Cd", "Cd", "S", "S", "S", "S", "S", "S", "S", "Cd", "Cd", "Cd", "Cd", "Cd", "Cd", "Cd", "S", "S", "S", "S", "S", "S", "S", "Cd", "Cd", "Cd", "Cd", "Cd", "Cd", "Cd", "S", "S", "S", "S", "S", "S", "S", "Cd", "Cd", "Cd", "Cd", "Cd", "Cd", "Cd", "S", "S", "S", "S", "S", "S", "S", "Cd", "Cd", "Cd", "Cd", "Cd", "Cd", "Cd", "Ti", "S", "S", "S", "S", "S", "S", "S", "S", "Ti", "Ti", "Ga", "Ga", "Ga", "Ti", "Ti", "Ti", "Ti", "Ga", "Ga", "Ga", "Ti", "Ti", "Ga", "Ga", "Ga", "Ga", "Ga", "Ga", "Ga", "Ga", "Ga", "Ga", "Ga", "Ga", "Ga", "Ga", "Ga", "Ga", "Ga", "Ga", "Ti", "Ti", "Ti", "Ti", "Ti", "Ti", "Ti", "Ti", "Ga", "Ga", "Ga", "Ga", "Ga", "Ga", "Ga", "Ga", "Ga", "Ga", "Ga", "Ga", "Ga", "Ga", "Ga", "Ga", "Ga", "Ga", "Ga", "Ga", "Ga", "Ga", "Ga", "Ga", "Ti", "Ti", "Ti", "Ti", "Ti", "Ti", "Ti", "Ti", "Ga", "Ga", "Ga", "Ga", "Ga", "Ga", "Ga", "Ga"], "cartesian_positions_angstrom": [[-8.205, 0.316, -16.986], [-10.074, 2.138, -16.928], [-8.192, 3.964, -16.961], [-6.378, 2.151, -16.984], [-2.794, 2.134, -16.919], [-4.595, 0.341, -16.928], [-2.81, 5.775, -16.884], [-13.793, -1.453, -16.798], [-0.994, 0.321, -16.847], [-6.392, -1.471, -16.848], [-4.604, 3.95, -16.844], [-1.011, 3.964, -16.799], [-13.731, 2.116, -16.738], [-10.015, -1.479, -16.746], [-11.874, 3.968, -16.697], [-11.878, 0.304, -16.684], [-4.461, 2.006, -14.753], [-13.745, -3.202, -14.635], [-4.721, 5.938, -14.693], [-9.516, 0.744, -14.624], [-6.681, 0.723, -14.674], [-9.498, 3.523, -14.624], [-1.223, 2.027, -14.639], [-8.073, -1.475, -14.643], [-1.167, 5.85, -14.593], [-13.82, 0.252, -14.524], [-2.938, 4.012, -14.583], [-11.776, 2.153, -14.554], [-6.631, 3.525, -14.501], [-11.377, -1.528, -14.36], [-2.955, 0.298, -13.941], [-12.048, 0.371, -12.896], [-12.114, 3.795, -12.672], [-9.501, -1.543, -12.689], [-6.046, -1.434, -12.568], [-0.762, 2.1, -12.232], [-1.096, 5.465, -12.158], [-7.982, 2.339, -12.112], [-4.361, 0.651, -11.626], [-2.839, 3.417, -11.442], [-5.658, 3.29, -11.472], [-7.979, -0.019, -11.302], [-14.282, -3.511, -11.2], [-9.949, 3.594, -11.194], [-13.901, 0.281, -11.131], [-4.156, 0.017, -9.112], [-12.615, -0.001, -8.971], [-2.135, 3.622, -8.92], [-6.196, 3.609, -8.931], [-8.313, -0.058, -8.83], [-10.396, 3.589, -8.775], [-14.565, 3.612, -8.736], [-2.142, 6.016, -8.073], [-10.476, -1.188, -8.054], [-6.155, -1.233, -8.05], [-8.231, 2.391, -8.041], [-4.17, 2.357, -8.019], [-12.493, 2.347, -8.009], [-0.082, 2.436, -7.996], [-14.596, -1.204, -5.5], [-10.426, -1.204, -5.5], [-12.511, 2.408, -5.5], [-6.256, -1.204, -5.5], [-8.341, 2.408, -5.5], [-2.085, 6.019, -5.5], [-4.17, 2.408, -5.5], [-12.511, 0.0, -4.666], [-8.341, 0.0, -4.666], [-10.426, 3.612, -4.666], [-4.17, 0.0, -4.666], [-6.256, 3.612, -4.666], [0.0, 0.0, -4.666], [-2.085, 3.612, -4.666], [-12.511, 0.0, -2.112], [-8.341, 0.0, -2.112], [-10.426, 3.612, -2.112], [-4.17, 0.0, -2.112], [-6.256, 3.612, -2.112], [0.0, 0.0, -2.112], [-2.085, 3.612, -2.112], [-14.596, -1.204, -1.277], [-10.426, -1.204, -1.277], [-12.511, 2.408, -1.277], [-6.256, -1.204, -1.277], [-8.341, 2.408, -1.277], [-2.085, 6.019, -1.277], [-4.17, 2.408, -1.277], [-14.596, -1.204, 1.277], [-10.426, -1.204, 1.277], [-12.511, 2.408, 1.277], [-6.256, -1.204, 1.277], [-8.341, 2.408, 1.277], [-2.085, 6.019, 1.277], [-4.17, 2.408, 1.277], [-12.511, 0.0, 2.112], [-8.341, 0.0, 2.112], [-10.426, 3.612, 2.112], [-4.17, 0.0, 2.112], [-6.256, 3.612, 2.112], [0.0, 0.0, 2.112], [-2.085, 3.612, 2.112], [-12.511, 0.0, 4.666], [-8.341, 0.0, 4.666], [-10.426, 3.612, 4.666], [-4.17, 0.0, 4.666], [-6.256, 3.612, 4.666], [0.0, 0.0, 4.666], [-2.085, 3.612, 4.666], [-14.596, -1.204, 5.5], [-10.426, -1.204, 5.5], [-12.511, 2.408, 5.5], [-6.256, -1.204, 5.5], [-8.341, 2.408, 5.5], [-2.085, 6.019, 5.5], [-4.17, 2.408, 5.5], [-8.261, 2.395, 8.036], [-2.172, 6.009, 8.036], [-4.158, 2.44, 8.047], [-6.27, -1.178, 8.048], [-10.373, -1.17, 8.062], [-0.059, 2.454, 8.062], [-12.52, 2.399, 8.255], [-0.222, 0.061, 8.783], [-10.21, 3.661, 8.804], [-12.511, -0.193, 8.928], [-4.262, 0.056, 8.9], [-6.17, 3.662, 8.911], [-8.326, 0.044, 9.01], [-2.11, 3.664, 9.028], [-12.539, 2.288, 10.756], [-10.85, 0.525, 11.2], [-14.229, 0.531, 11.204], [-14.194, -3.22, 11.285], [-10.886, 4.009, 11.284], [-3.362, 4.033, 11.271], [-7.119, 0.421, 11.27], [-7.104, 4.022, 11.289], [-3.377, 0.41, 11.295], [-3.396, 2.243, 13.059], [-7.09, -1.369, 13.057], [-5.248, 4.046, 13.06], [-5.236, 0.433, 13.061], [-8.923, 0.453, 13.081], [-10.739, -1.36, 13.088], [-14.346, -1.363, 13.091], [-7.08, 2.238, 13.066], [-3.404, 5.849, 13.07], [-1.562, 4.062, 13.088], [-8.925, 4.037, 13.151], [-1.563, 0.426, 13.16], [-10.764, 2.247, 13.153], [-14.324, 2.247, 13.158], [-12.544, 0.416, 13.3], [-12.543, 4.085, 13.437], [-7.074, 0.44, 15.28], [-3.415, 4.052, 15.286], [-7.067, 4.05, 15.29], [-3.422, 0.438, 15.298], [-10.711, 0.436, 15.355], [-14.38, 0.437, 15.362], [-8.906, -1.359, 15.336], [-1.588, 2.253, 15.344], [-8.911, 2.238, 15.335], [-1.582, 5.85, 15.343], [-5.243, 2.244, 15.319], [-5.244, 5.855, 15.32], [-10.702, 4.056, 15.392], [-14.388, -3.167, 15.401], [-12.549, 2.235, 15.421], [-12.55, -1.35, 15.444], [-8.897, 4.052, 17.524], [-12.548, 4.052, 17.579], [-1.596, 0.44, 17.534], [-5.244, 0.439, 17.493], [-8.899, 0.44, 17.523], [-12.549, 0.441, 17.569], [-1.595, 4.051, 17.539], [-5.245, 4.051, 17.497], [-10.722, 2.245, 17.599], [-14.372, 2.245, 17.621], [-3.419, 5.855, 17.527], [-7.069, -1.366, 17.506], [-10.721, -1.365, 17.609], [-14.373, -1.364, 17.628], [-3.419, 2.247, 17.524], [-7.07, 2.245, 17.507], [-8.891, 2.256, 19.72], [-12.551, 2.25, 19.81], [-1.605, 5.863, 19.769], [-5.245, 5.859, 19.725], [-8.891, -1.368, 19.723], [-12.549, -1.361, 19.81], [-1.604, 2.249, 19.762], [-5.247, 2.252, 19.718], [-10.732, 4.055, 19.796], [-14.366, -3.168, 19.807], [-3.42, 0.444, 19.73], [-7.064, 0.444, 19.704], [-10.739, 0.445, 19.771], [-14.375, 0.444, 19.804], [-3.42, 4.056, 19.742], [-7.071, 4.056, 19.728], [-7.072, -1.361, 21.906], [-10.73, -1.359, 21.992], [-14.371, -1.37, 22.034], [-3.427, 2.255, 21.924], [-7.068, 2.246, 21.917], [-10.729, 2.243, 21.988], [-14.368, 2.254, 22.032], [-3.419, 5.854, 21.926], [-8.897, 4.051, 21.955], [-12.538, 4.054, 22.095], [-1.606, 0.447, 21.99], [-5.238, 0.444, 21.943], [-8.895, 0.444, 21.836], [-12.563, 0.441, 22.069], [-1.596, 4.049, 22.011], [-5.252, 4.053, 21.974]]}, "structure_relaxed_in_r2scan": {"lattice_angstrom": [[0.0, 7.223, 0.0], [-14.596, -3.612, 0.0], [-0.534, -1.648, 41.121]], "species": ["Ga", "Ga", "Ga", "Ga", "Ga", "Ga", "Ga", "Ga", "Ga", "Ga", "Ga", "Ga", "Ga", "Ga", "Ga", "Ga", "Ti", "Ga", "Ti", "Ga", "Ga", "Ga", "Ti", "Ti", "Ti", "Ga", "Ga", "Ti", "Ga", "Ti", "S", "S", "S", "S", "S", "S", "S", "S", "Cd", "Cd", "Cd", "Cd", "Cd", "Cd", "Cd", "S", "S", "S", "S", "S", "S", "S", "Cd", "Cd", "Cd", "Cd", "Cd", "Cd", "Cd", "S", "S", "S", "S", "S", "S", "S", "Cd", "Cd", "Cd", "Cd", "Cd", "Cd", "Cd", "S", "S", "S", "S", "S", "S", "S", "Cd", "Cd", "Cd", "Cd", "Cd", "Cd", "Cd", "S", "S", "S", "S", "S", "S", "S", "Cd", "Cd", "Cd", "Cd", "Cd", "Cd", "Cd", "S", "S", "S", "S", "S", "S", "S", "Cd", "Cd", "Cd", "Cd", "Cd", "Cd", "Cd", "S", "S", "S", "S", "S", "S", "S", "Cd", "Cd", "Cd", "Cd", "Cd", "Cd", "Cd", "Ti", "S", "S", "S", "S", "S", "S", "S", "S", "Ti", "Ti", "Ga", "Ga", "Ga", "Ti", "Ti", "Ti", "Ti", "Ga", "Ga", "Ga", "Ti", "Ti", "Ga", "Ga", "Ga", "Ga", "Ga", "Ga", "Ga", "Ga", "Ga", "Ga", "Ga", "Ga", "Ga", "Ga", "Ga", "Ga", "Ga", "Ga", "Ti", "Ti", "Ti", "Ti", "Ti", "Ti", "Ti", "Ti", "Ga", "Ga", "Ga", "Ga", "Ga", "Ga", "Ga", "Ga", "Ga", "Ga", "Ga", "Ga", "Ga", "Ga", "Ga", "Ga", "Ga", "Ga", "Ga", "Ga", "Ga", "Ga", "Ga", "Ga", "Ti", "Ti", "Ti", "Ti", "Ti", "Ti", "Ti", "Ti", "Ga", "Ga", "Ga", "Ga", "Ga", "Ga", "Ga", "Ga"], "cartesian_positions_angstrom": [[-8.32, 0.28, -17.118], [-10.19, 2.082, -17.083], [-8.313, 3.903, -17.098], [-6.493, 2.096, -17.041], [-2.922, 2.088, -16.983], [-4.714, 0.276, -16.994], [-2.932, 5.724, -16.917], [-13.913, -1.486, -16.894], [-1.117, 0.276, -16.901], [-6.527, -1.523, -16.869], [-4.73, 3.895, -16.867], [-1.142, 3.918, -16.884], [-13.85, 2.06, -16.825], [-10.14, -1.519, -16.886], [-11.984, 3.926, -16.776], [-11.99, 0.254, -16.748], [-4.58, 1.931, -14.864], [-13.804, -3.248, -14.749], [-4.828, 5.918, -14.709], [-9.566, 0.757, -14.798], [-6.831, 0.677, -14.715], [-9.566, 3.418, -14.864], [-1.303, 1.948, -14.694], [-8.325, -1.542, -14.754], [-1.29, 5.844, -14.644], [-13.926, 0.221, -14.583], [-3.043, 3.955, -14.626], [-11.862, 2.104, -14.628], [-6.788, 3.425, -14.275], [-11.379, -1.562, -14.444], [-3.043, 0.299, -13.959], [-12.107, 0.314, -13.0], [-12.086, 3.761, -12.767], [-9.461, -1.494, -12.677], [-5.649, -1.3, -12.266], [-0.752, 2.056, -12.292], [-1.142, 5.474, -12.176], [-7.751, 2.41, -11.996], [-4.157, 0.736, -11.522], [-2.767, 3.41, -11.462], [-5.531, 3.477, -11.303], [-7.766, -0.042, -11.428], [-14.246, -3.547, -11.275], [-9.881, 3.573, -11.325], [-13.919, 0.285, -11.194], [-4.075, 0.085, -8.974], [-12.558, 0.012, -9.024], [-2.023, 3.651, -8.897], [-6.149, 3.671, -8.773], [-8.283, -0.02, -8.91], [-10.362, 3.592, -8.854], [-14.486, 3.632, -8.78], [-2.054, 6.045, -8.084], [-10.411, -1.191, -8.099], [-6.136, -1.133, -8.055], [-8.217, 2.404, -8.071], [-4.071, 2.439, -8.009], [-12.435, 2.349, -8.031], [0.014, 2.442, -8.01], [-14.596, -1.204, -5.5], [-10.426, -1.204, -5.5], [-12.511, 2.408, -5.5], [-6.256, -1.204, -5.5], [-8.341, 2.408, -5.5], [-2.085, 6.019, -5.5], [-4.17, 2.408, -5.5], [-12.511, 0.0, -4.666], [-8.341, 0.0, -4.666], [-10.426, 3.612, -4.666], [-4.17, 0.0, -4.666], [-6.256, 3.612, -4.666], [0.0, 0.0, -4.666], [-2.085, 3.612, -4.666], [-12.511, 0.0, -2.112], [-8.341, 0.0, -2.112], [-10.426, 3.612, -2.112], [-4.17, 0.0, -2.112], [-6.256, 3.612, -2.112], [0.0, 0.0, -2.112], [-2.085, 3.612, -2.112], [-14.596, -1.204, -1.277], [-10.426, -1.204, -1.277], [-12.511, 2.408, -1.277], [-6.256, -1.204, -1.277], [-8.341, 2.408, -1.277], [-2.085, 6.019, -1.277], [-4.17, 2.408, -1.277], [-14.596, -1.204, 1.277], [-10.426, -1.204, 1.277], [-12.511, 2.408, 1.277], [-6.256, -1.204, 1.277], [-8.341, 2.408, 1.277], [-2.085, 6.019, 1.277], [-4.17, 2.408, 1.277], [-12.511, 0.0, 2.112], [-8.341, 0.0, 2.112], [-10.426, 3.612, 2.112], [-4.17, 0.0, 2.112], [-6.256, 3.612, 2.112], [0.0, 0.0, 2.112], [-2.085, 3.612, 2.112], [-12.511, 0.0, 4.666], [-8.341, 0.0, 4.666], [-10.426, 3.612, 4.666], [-4.17, 0.0, 4.666], [-6.256, 3.612, 4.666], [0.0, 0.0, 4.666], [-2.085, 3.612, 4.666], [-14.596, -1.204, 5.5], [-10.426, -1.204, 5.5], [-12.511, 2.408, 5.5], [-6.256, -1.204, 5.5], [-8.341, 2.408, 5.5], [-2.085, 6.019, 5.5], [-4.17, 2.408, 5.5], [-8.25, 2.387, 8.03], [-2.177, 5.992, 8.029], [-4.123, 2.442, 8.048], [-6.294, -1.178, 8.047], [-10.393, -1.181, 8.046], [-0.037, 2.437, 8.046], [-12.517, 2.384, 8.21], [-0.191, 0.03, 8.762], [-10.24, 3.634, 8.78], [-12.513, -0.188, 9.012], [-4.265, 0.046, 8.89], [-6.151, 3.653, 8.912], [-8.371, 0.04, 9.048], [-2.047, 3.659, 9.088], [-12.545, 2.312, 10.804], [-10.81, 0.542, 11.17], [-14.283, 0.545, 11.169], [-14.22, -3.216, 11.266], [-10.874, 4.013, 11.262], [-3.405, 4.045, 11.266], [-7.092, 0.437, 11.272], [-7.09, 4.022, 11.296], [-3.401, 0.404, 11.304], [-3.392, 2.244, 13.047], [-7.109, -1.369, 13.042], [-5.26, 4.046, 13.023], [-5.238, 0.432, 13.02], [-8.915, 0.456, 12.989], [-10.717, -1.356, 13.078], [-14.378, -1.356, 13.083], [-7.076, 2.238, 13.035], [-3.42, 5.847, 13.04], [-1.583, 4.066, 12.992], [-8.928, 4.03, 13.064], [-1.573, 0.42, 13.066], [-10.8, 2.24, 13.1], [-14.298, 2.24, 13.103], [-12.548, 0.382, 13.214], [-12.548, 4.115, 13.36], [-7.086, 0.444, 15.238], [-3.411, 4.053, 15.249], [-7.08, 4.045, 15.242], [-3.422, 0.434, 15.251], [-10.714, 0.43, 15.337], [-14.382, 0.431, 15.345], [-8.906, -1.363, 15.334], [-1.593, 2.249, 15.335], [-8.919, 2.239, 15.325], [-1.583, 5.852, 15.325], [-5.24, 2.246, 15.324], [-5.252, 5.855, 15.323], [-10.709, 4.06, 15.37], [-14.387, -3.165, 15.38], [-12.55, 2.233, 15.404], [-12.553, -1.354, 15.441], [-8.897, 4.05, 17.509], [-12.556, 4.051, 17.557], [-1.606, 0.436, 17.53], [-5.246, 0.438, 17.487], [-8.896, 0.44, 17.503], [-12.554, 0.439, 17.555], [-1.607, 4.053, 17.53], [-5.241, 4.051, 17.486], [-10.727, 2.244, 17.576], [-14.379, 2.242, 17.593], [-3.425, 5.857, 17.534], [-7.072, -1.369, 17.501], [-10.721, -1.366, 17.592], [-14.387, -1.365, 17.606], [-3.422, 2.245, 17.524], [-7.069, 2.246, 17.512], [-8.896, 2.25, 19.705], [-12.557, 2.249, 19.78], [-1.603, 5.858, 19.764], [-5.25, 5.853, 19.72], [-8.891, -1.372, 19.708], [-12.556, -1.366, 19.783], [-1.608, 2.245, 19.767], [-5.249, 2.245, 19.723], [-10.732, 4.051, 19.769], [-14.372, -3.172, 19.793], [-3.428, 0.442, 19.734], [-7.062, 0.441, 19.701], [-10.743, 0.44, 19.761], [-14.377, 0.438, 19.792], [-3.428, 4.05, 19.747], [-7.07, 4.048, 19.717], [-7.072, -1.375, 21.895], [-10.745, -1.364, 21.957], [-14.368, -1.37, 22.023], [-3.434, 2.253, 21.953], [-7.083, 2.238, 21.903], [-10.746, 2.244, 21.947], [-14.377, 2.255, 22.026], [-3.42, 5.844, 21.927], [-8.911, 4.047, 21.95], [-12.547, 4.053, 22.082], [-1.615, 0.446, 22.004], [-5.245, 0.436, 21.981], [-8.903, 0.438, 21.872], [-12.572, 0.439, 22.065], [-1.598, 4.044, 22.026], [-5.262, 4.042, 22.01]]}}], "notes_on_the_results": {"notes": ["in cells 1, 2, 3 and 4 the two interfaces together are rich in the semiconductor's anions, as the search could choose among a face's endings and add atoms; a real contact with fewer to draw on could have another barrier", "the chemical potentials given are in the middle of the range that the two crystals allow; the search could add or remove atoms at those, as if from a reservoir, and the interface energy includes what that gained; had the two crystals been their only source, with pure elements left over, the same cells would give about 1.4 J/m², or less if those elements reacted in turn", "at electron barriers under 0.18 eV the Fermi level is inside r²SCAN's own conduction band, whose electrons may hold the barrier up", "in 1 of its 4 cells the two crystals have mixed, so the interface isn't abrupt: the barrier there is that of the mixed layer found, and not of the contact's own crystal and face, and the interface energy includes the heat of that reaction, as far as this thin cell and short search let it go", "the calculated gap is 0.2 to 0.4 eV narrower than the measured one"]}, "run_times": ["structure search with the learned potential PET-MAD, 6 runs (143 to 218 atoms): 659 to 1,292 s each on 16 vCPUs (AMD EPYC).", "r²SCAN relaxation in our DFT code, 3 runs (163 to 193 atoms): 359 to 821 s each on 16 vCPUs (AMD EPYC).", "r²SCAN single point in our DFT code (193 atoms): 350 s on 60 vCPUs (AMD EPYC).", "r²SCAN single point in our DFT code, 2 runs (193 to 218 atoms): 122 to 265 s each on 60 vCPUs (AMD EPYC).", "r²SCAN single point in our DFT code (163 atoms): 236 s on 16 vCPUs (Intel Xeon).", "r²SCAN relaxation in our DFT code (218 atoms): 746 s on 60 vCPUs (AMD EPYC)."]}